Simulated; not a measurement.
{"formula": "Ag5SeO6", "space_group": "C2/m", "property": "relaxed structure and formation energy", "method": {"name": "r²SCAN", "program": "dft", "known_error": "On oxides and halides in our tests, it missed measured formation enthalpies by 0.07 eV per atom and volumes by 1% on average. Its competing phases and elements may have used any of our builds. Put on one zero, their energies agreed within 0.13 meV per atom in nine of ten, but about one magnetic run in fifty ended in another state."}, "notes": ["A learned potential took the relaxation's first steps, and DFT finished it. No distortion of lower symmetry was looked for, except any that an order of spins or orbitals brings, so the crystal may be unstable against one.", "The hull is built from a list of measured and predicted phases of these elements, in the same method. Most of those were relaxed by a learned potential and then loosely by DFT, which in a few left the potential's cell as it was.", "In our tests the cohesive energies of 22 transition metals missed by 0.4 eV per atom on average, and a compound carries its elements' errors in proportion.", "The states at the Fermi level are averaged over about 0.1 eV.", "A label such as Ag1 counts that element's sites, in the structure's order.", "The formation energy is relative to fcc Ag, trigonal Se and O₂ molecules.", "Our list of phases has no other structure of this formula, so none was compared."], "caution": "Some of these results are doubtful; see the notes after them.", "structure": {"cell": {"a": 5.942, "b": 10.026, "c": 5.819, "beta": 116}, "sites": [["Ag", "2a", 0, 0, 0], ["Ag", "4g", 0, 0.3382, 0], ["Ag", "4h", 0, 0.1756, 0.5], ["Se", "2d", 0, 0.5, 0.5], ["O", "4i", 0.2863, 0, 0.6441], ["O", "8j", 0.1909, 0.3704, 0.7271]], "relaxed_in": "r²SCAN", "before_relaxation": {"source": "a calculated one from the Alexandria database", "space_group": "C2/m", "cell": {"a": 6.085, "b": 10.193, "c": 5.923, "beta": 115.62}, "sites": [["Ag", "2a", 0, 0, 0], ["Ag", "4g", 0, 0.3497, 0], ["Ag", "4h", 0, 0.177, 0.5], ["Se", "2d", 0, 0.5, 0.5], ["O", "4i", 0.2691, 0, 0.6221], ["O", "8j", 0.1781, 0.3698, 0.7324]]}}, "values": {"formation_energy_eV_per_atom": -0.296, "energy_above_hull_meV_per_atom": 81, "cohesive_energy_eV_per_atom": 3.12, "band_gap_eV": 0.0, "states_at_fermi_level_per_eV_per_atom": 0.26, "unenhanced_sommerfeld_coefficient_mJ_per_K2_per_mol_of_atoms": 0.62, "density_g_per_cm3": 7.61, "volume_Å3_per_atom": 12.98, "magnetic_order": "none", "dimensions_of_bonding": 3, "is_polar": false, "nearest_neighbours_Å": {"Se–O": 1.8, "Ag–O": 2.24}, "neighbours": {"Ag1": "4 O at 2.24 Å [AgO₄ square, angles 71 to 109°]", "Ag2": "6 O (2 at 2.34, 2 at 2.50 and 2 at 2.78 Å) and 2 Ag at 3.12 Å", "Ag3": "6 O (2 at 2.33, 2 at 2.35 and 2 at 2.73 Å) and 2 Ag at 3.12 Å", "Se": "6 O (2 at 1.80 and 4 at 1.85 Å) [SeO₆ octahedron]", "O1": "1 Se at 1.80 Å and 4 Ag (2 at 2.33 and 2 at 2.50 Å)", "O2": "1 Se at 1.85 Å and 5 Ag (3 at 2.24 to 2.35 and 2 at 2.73 to 2.78 Å)"}, "lowest_mixture_of_other_formulas": [{"formula": "Ag2SeO4", "space_group": "Fddd", "share_of_atoms": 0.583, "formation_energy_eV_per_atom": -0.54, "structure_is_from": "the Materials Project"}, {"formula": "Ag2O", "space_group": "Pn-3m", "share_of_atoms": 0.25, "formation_energy_eV_per_atom": -0.148, "structure_is_from": "the Materials Project"}, {"formula": "AgO", "space_group": "P2_1/c", "share_of_atoms": 0.167, "formation_energy_eV_per_atom": -0.156, "structure_is_from": "the Materials Project"}], "energy_above_that_mixture_meV_per_atom": 81}, "notes_on_the_results": {"notes": ["Through its 4 O, Ag1 shares edges with 2 Ag and 2 Se, and corners with 12 Ag (Ag–O–Ag 86 to 157°). Through its 6 O, Ag2 shares edges with 8 Ag and 2 Se, and corners with 6 Ag (Ag–O–Ag 95 to 159°) and 2 Se. Through its 6 O, Ag3 shares edges with 7 Ag and 3 Se, and corners with 8 Ag (Ag–O–Ag 86 to 159°). Through its 6 O, Se shares edges with 12 Ag, and corners with 4 Ag.", "No lower state came from starting with parallel or opposed spins.", "By the formula's charges, there are holes on its Ag or its anions, which r²SCAN may spread too far. So the real crystal may have moments or a gap, as most other salts with such holes do in our calculations."]}, "run_times": {"relaxation_and_ground_state": ["The learned potential PET-MAD, first guess at the structure, which DFT may not use (12 atoms): 10 s on 4 vCPUs (AMD EPYC).", "r²SCAN single point, 2 runs (12 atoms): 11 s (192 k-points, light settings) and 17 s (4×4×4 k-mesh, spin-polarised) on 4 vCPUs (AMD EPYC).", "r²SCAN single point, 8 runs (12 atoms): from 7 s to 15 s (both of those: 192 k-points, spin-polarised, light settings) on 16 vCPUs (AMD EPYC), summing to 79 s.", "r²SCAN relaxation (12 atoms, 294 k-points, 8 steps): 21 s on 16 vCPUs (AMD EPYC).", "r²SCAN single point with band energies (12 atoms, 7×7×7 k-mesh, bands at 402 k-points): 15 s on 16 vCPUs (AMD EPYC).", "Together these used 33 vCPU-minutes."]}}